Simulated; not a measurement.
{"formula": "TbHP4O12", "space_group": "P2_1/c", "property": "relaxed structure and formation energy", "method": {"name": "r²SCAN", "program": "our DFT code", "known_error": "On compounds of trivalent lanthanides with 4f in the core in our tests, it missed measured volumes by 1.5% and five formation enthalpies by 0.1 eV per atom on average. Its competing phases and elements may have used any of our builds. Put on one zero, their energies agreed within 0.13 meV per atom in nine of ten, but about one magnetic run in fifty ended in another state."}, "notes": ["The hull is built from a list of measured and predicted phases of these elements, in the same method. Most of those were relaxed by a learned potential and then loosely by DFT, which in a few left the potential's cell as it was.", "A label such as P1 counts that element's sites, in the structure's order.", "Our list of phases has no other structure of this formula, so none was compared.", "Tb is calculated as trivalent, with its 4f electrons held in the core, so their moment and levels are left out. Its PAW file is pslibrary's, regenerated with an added f projector that was set by agreement with VASP.", "Holding 4f in the core leaves false steps in formation energy from one lanthanide to the next. In our tests against measurement, and relative to La₂O₃, the sesquioxides in plain r²SCAN are bound too weakly by 0.4 eV for each Pr, 0.25 for Nd and 0.1 for Sm, and too strongly by up to 0.1 for Tb to Er and 0.2 for Tm. Gd's and Lu's, with 4f in the valence, are 0.15 and 0.2 too weak on that scale. The steps are smaller in alloys. The energy above the hull mostly cancels these steps. A frozen 4f shell overstates the lanthanides' contraction. In our r²SCAN tests against measured cells, insulators' volumes were typically 2% too large with Pr or Nd and 1 to 2% too small with Dy to Tm, against 0.5% too large with Y, La or Lu. Tb's filled 4f level can really lie above the anions' bands, and narrow the gap greatly. Tb₂O₃'s measured optical gap is 3.8 eV (quoted by Gillen et al., arXiv:1208.0503), while in our test HSE06 gave 5.1 with Tb's 4f shell frozen.", "The gap in r²SCAN is usually too narrow, unless a real 4f level lies inside it."], "values": {"formation_energy_eV_per_atom": -2.508, "energy_above_hull_meV_per_atom": 0, "band_gap_eV": 6.52, "gap_is_direct": false, "least_direct_gap_eV": 6.54, "density_g_per_cm3": 3.41, "volume_Å3_per_atom": 12.89, "magnetic_order_without_4f_moments": "none", "dimensions_of_bonding": 3, "is_polar": false, "nearest_neighbours_Å": {"H–O": 1.01, "P–O": 1.48, "Tb–O": 2.27}, "neighbours": {"Tb": "7 O at 2.27 to 2.46 Å", "H": "1 O at 1.01 Å, facing 1 O at 1.64 Å (O–H···O 164°)", "P1, P2, P3 and P4": "4 O at 1.48 to 1.62 Å", "O1, O2, O11 and O12": "2 P at 1.57 to 1.62 Å (130 to 136° apart)", "O3, O4, O5, O6, O7, O8 and O10": "1 P at 1.48 to 1.50 Å and 1 Tb at 2.27 to 2.46 Å", "O9": "1 H at 1.01 Å and 1 P at 1.54 Å"}, "lowest_mixture_of_other_formulas": [{"formula": "TbP3O9", "space_group": "C222_1", "share_of_atoms": 0.722, "formation_energy_eV_per_atom": -2.731, "structure_is_by_analogy": true}, {"formula": "HPO3", "space_group": "Pbcm", "share_of_atoms": 0.278, "formation_energy_eV_per_atom": -1.88, "structure_is_from": "our own calculations"}], "energy_above_that_mixture_meV_per_atom": -13}, "measured": ["Measured at an unlisted temperature: a = 13.682 Å, b = 7.104 Å, c = 9.658 Å and β = 101.20° (Förg and Höppe, Dalton Transactions, 2015; COD 7036795). The relaxed volume is 0.8% larger. In the measured cell, the relaxed fractional coordinates put every atom but H within 0.06 Å of its measured place, and every H within 0.21 Å. A measured place of H is often rough, above all where it was found with X-rays, which hardly see H and put it too near the atom that it is bonded to.", "Measured: volume 12.79 Å³/atom (293 K, diffraction)."], "structure": {"cell": {"a": 13.694, "b": 7.142, "c": 9.68, "beta": 101.39}, "sites": [["Tb", "4e", 0.23, 0.0577, 0.0601], ["H", "4e", 0.2898, 0.6378, 0.9461], ["P", "4e", 0.0941, 0.1022, 0.7121], ["P", "4e", 0.1122, 0.7128, 0.7949], ["P", "4e", 0.3995, 0.15, 0.8106], ["P", "4e", 0.4011, 0.6788, 0.1267], ["O", "4e", 0.0149, 0.6755, 0.8572], ["O", "4e", 0.0813, 0.619, 0.1876], ["O", "4e", 0.1156, 0.1414, 0.8664], ["O", "4e", 0.1347, 0.5497, 0.7106], ["O", "4e", 0.1628, 0.1697, 0.6225], ["O", "4e", 0.1912, 0.7269, 0.4174], ["O", "4e", 0.3342, 0.6846, 0.675], ["O", "4e", 0.3385, 0.0782, 0.9092], ["O", "4e", 0.3544, 0.5753, 0.9897], ["O", "4e", 0.3591, 0.2124, 0.2002], ["O", "4e", 0.4444, 0.5261, 0.2388], ["O", "4e", 0.4992, 0.729, 0.5948]], "relaxed_in": "r²SCAN", "before_relaxation": {"source": "a measured one from the Crystallography Open Database", "space_group": "P2_1/c", "cell": {"a": 13.682, "b": 7.104, "c": 9.658, "beta": 101.2}, "sites": [["Tb", "4e", 0.2294, 0.0579, 0.059], ["H", "4e", 0.304, 0.65, 0.952], ["P", "4e", 0.0939, 0.0987, 0.7094], ["P", "4e", 0.1116, 0.7099, 0.7958], ["P", "4e", 0.4003, 0.1514, 0.8126], ["P", "4e", 0.4013, 0.6752, 0.1259], ["O", "4e", 0.0152, 0.6724, 0.8594], ["O", "4e", 0.0802, 0.6234, 0.1876], ["O", "4e", 0.1158, 0.1414, 0.8627], ["O", "4e", 0.1343, 0.5457, 0.713], ["O", "4e", 0.1615, 0.1636, 0.6191], ["O", "4e", 0.1902, 0.7278, 0.4168], ["O", "4e", 0.3343, 0.6896, 0.6741], ["O", "4e", 0.3414, 0.0764, 0.9112], ["O", "4e", 0.3569, 0.57, 0.9895], ["O", "4e", 0.3587, 0.2086, 0.2048], ["O", "4e", 0.4446, 0.5229, 0.2377], ["O", "4e", 0.499, 0.7305, 0.5948]]}}, "notes_on_the_results": {"notes": ["DFT reaches this structure both by itself and after a learned potential has taken the relaxation's first steps. No distortion of lower symmetry was looked for, except any that an order of spins or orbitals brings, so the crystal may be unstable against one.", "Through its 7 O, Tb shares corners with 7 P. Through their 4 O, P1 to P3 each share corners with 2 Tb and 2 P (P–O–P 130 to 136°). Through its 4 O, P4 shares corners with 1 Tb and 2 P (P–O–P 135 to 136°).", "The formation energy is relative to hcp Tb (taken without spin, though weak 5d moments would lower that metal by about 20 meV per atom in r²SCAN with 4f frozen), H₂ molecules, black P (measured enthalpies usually start from red P or else from white P, which lies higher) and O₂ molecules.", "The relaxed crystal is itself among the listed phases, one from the Materials Project, and the Materials Project or the COD lists a sample in its space group.", "No moments survive from a start with parallel spins.", "The band gap is indirect, from a point near k = (0.44, 0.37, 0.03) to Γ. The least direct gap lies at Γ. Here k is in the reciprocal axes of the conventional cell."]}, "run_times": {"relaxation_and_ground_state": ["The learned potential PET-OMat, first guess at the structure, which DFT may not use (72 atoms): 17 s on 4 vCPUs (AMD EPYC).", "Our DFT code, r²SCAN single point, 3 runs (72 atoms): from 27 s to 33 s (both of those: 12 k-points, spin-polarised) on 16 vCPUs (AMD EPYC), summing to 88 s.", "Our DFT code, r²SCAN relaxation, 2 runs (72 atoms): 26 s (8 k-points, 9 steps) and 31 s (12 k-points, 10 steps) on 16 vCPUs (AMD EPYC).", "Our DFT code, r²SCAN single point with band energies, 2 runs (72 atoms, 12 k-points): 32 s (bands at 32 k-points) and 41 s (bands at 55 k-points) on 16 vCPUs (AMD EPYC).", "Together these used 59 vCPU-minutes."]}}